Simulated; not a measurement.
{"formula": "Ta4NbCr", "space_group": "P4/mmm", "property": "orbital make-up of the electronic states", "method": {"name": "r²SCAN, with Löwdin's projections of the states", "program": "our DFT code", "known_error": "In our tests on 61 crystals, our DFT code and VASP agreed within 0.05 eV on a centre and 1 point on a share nine times in ten, but another choice of orbitals often changes a share by 10 to 60% of itself, and typically moves a centre by 0.1 eV, or by 0.3 for an early metal's d and 0.7 for a metal's p."}, "notes": ["Our DFT code projects the states on free atoms' orbitals, made orthogonal by Löwdin's method, and our own script averages over energy, so counts and shares are approximate.", "A shell's centre is the mean energy of the middle 80% of its filled states, over all its element's atoms, and its marks are the means around their 10% and 90% points. Its count includes its share of the bonds, so a formally empty shell has one too.", "Energies are from the Fermi level, and states are counted down to −17 eV. A shell may have gaps between its marks, so its centre is a mean and needn't be a level. Weight in a distant band can pull a mark far out, and the centre too.", "Densities of states are of both spins, and are converged to about 5%, except beside narrow peaks and in dips. Those at the Fermi level are averaged over about 0.1 eV, so beside a steep edge they take in its tail.", "The rest of the states lies in shells that aren't named, such as most elements' outer s, or in no orbital, as between the atoms. Most metals' empty p shells aren't projected on, so their neighbours' counts and shares take in part of that weight.", "These states are calculated without spin–orbit coupling, which would split Ta 5d.", "The remaining notes are on the crystal's structure and ground state.", "r²SCAN puts the magnetic metals Cr, Fe and Co too low in energy beside many of their compounds, so one that has been made can seem unstable, most of all where that element is among its competing phases.", "r²SCAN can give a metal moments that are too large, or that the real one lacks, and can choose the wrong order."], "caution": "The crystal's structure or ground state is in some doubt; see the notes after the results.", "values": {"filled_shells": {"Ta 5d": {"electrons_per_atom": 4.0, "centre_eV": -1.86, "lower_mark_eV": -3.8, "upper_mark_eV": -0.4}, "Nb 4d": {"electrons_per_atom": 4.4, "centre_eV": -1.74, "lower_mark_eV": -3.7, "upper_mark_eV": -0.3}, "Cr 3d": {"electrons_per_atom": 5.2, "centre_eV": -1.45, "lower_mark_eV": -3.3, "upper_mark_eV": -0.3}}, "states_at_the_fermi_level_per_eV_per_atom": 1.08, "mean_states_per_eV_per_atom_in_ranges_from_the_fermi_level": {"−1.5 to 0 eV": 1.46, "−0.3 to 0 eV": 1.34, "0 to 0.3 eV": 0.94, "0 to 1.5 eV": 0.57}, "shares_at_the_fermi_level_percent": {"Ta 5d": 51, "Cr 3d": 18, "Nb 4d": 16, "the rest": 15}, "states_at_the_fermi_level_per_eV_per_atom_of_its_element": {"Ta 5d": 0.83, "Nb 4d": 1.06, "Cr 3d": 1.15}}, "structure": {"cell": {"a": 3.214, "c": 9.865}, "sites": [["Ta", "2g", 0, 0, 0.3488], ["Ta", "2h", 0.5, 0.5, 0.1705], ["Nb", "1a", 0, 0, 0], ["Cr", "1d", 0.5, 0.5, 0.5]], "relaxed_in": "r²SCAN", "starting_structure": "a calculated one from the Alexandria database"}, "ground_state": {"method": "r²SCAN", "program": "our DFT code", "energy_above_hull_meV_per_atom": 61, "magnetic_order": "ferromagnetic", "kind_of_order_is_decided_in_this_method": false}, "notes_on_the_results": {"notes": ["Within 1.5 eV of the Fermi level the density of states, per eV and atom and averaged over about 0.1 eV, is highest (1.56) at −0.45 eV. It stays above half of that from −1.98 to +0.38 eV, which reaches beyond those 1.5 eV. Within 1.5 eV of the Fermi level it is lowest (0.32) at +1.00 eV.", "The remaining notes are on the crystal's structure and ground state.", "The magnetic order is undecided, since the lowest states are too close to rank with confidence."]}, "run_times": {"this_property": ["Our DFT code, r²SCAN single point with density of states, 2 runs (6 atoms, 2,800-point k-mesh for the density of states, spin-polarised): 24 s (484 k-points) and 44 s (1,734 k-points) on 16 vCPUs (AMD EPYC)."]}}